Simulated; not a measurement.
{"formula": "Zr2Pt2In", "space_group": "P4/mbm", "property": "orbital make-up of the electronic states", "method": {"name": "r²SCAN, with Löwdin's projections of the states", "program": "our DFT code", "known_error": "In our tests on 61 crystals, our DFT code and VASP agreed within 0.05 eV on a centre and 1 point on a share nine times in ten, but another choice of orbitals often changes a share by 10 to 60% of itself, and typically moves a centre by 0.1 eV, or by 0.3 for an early metal's d and 0.7 for a metal's p."}, "notes": ["Our DFT code projects the states on free atoms' orbitals, made orthogonal by Löwdin's method, and our own script averages over energy, so counts and shares are approximate.", "A shell's centre is the mean energy of the middle 80% of its filled states, over all its element's atoms, and its marks are the means around their 10% and 90% points. Its count includes its share of the bonds, so a formally empty shell has one too.", "Energies are from the Fermi level, and states are counted down to −12 eV, or −17 for Zr 4d, In 5s and In 5p. A shell may have gaps between its marks, so its centre is a mean and needn't be a level. Weight in a distant band can pull a mark far out, and the centre too.", "Densities of states are of both spins, and are converged to about 5%, except beside narrow peaks and in dips. Those at the Fermi level are averaged over about 0.1 eV, so beside a steep edge they take in its tail.", "The rest of the states lies in shells that aren't named, such as most elements' outer s, or in no orbital, as between the atoms. Most metals' empty p shells aren't projected on, so their neighbours' counts and shares take in part of that weight.", "These states are calculated without spin–orbit coupling, which would split In 5p and Pt 5d."], "caution": "The crystal's structure or ground state is in some doubt; see the notes after the results.", "structure": {"cell": {"a": 7.573, "c": 3.401}, "sites": [["Zr", "4g", 0.1686, 0.6686, 0], ["Pt", "4h", 0.3699, 0.8699, 0.5], ["In", "2b", 0, 0, 0.5]], "relaxed_in": "r²SCAN", "starting_structure": "a calculated one from the Alexandria database"}, "values": {"filled_shells": {"Zr 4d": {"electrons_per_atom": 3.0, "centre_eV": -2.87, "lower_mark_eV": -5.7, "upper_mark_eV": -0.4}, "Pt 5d": {"electrons_per_atom": 8.9, "centre_eV": -4.02, "lower_mark_eV": -5.4, "upper_mark_eV": -2.4}, "In 5s": {"electrons_per_atom": 1.2, "centre_eV": -6.16, "lower_mark_eV": -8.2, "upper_mark_eV": -2.1}, "In 5p": {"electrons_per_atom": 2.4, "centre_eV": -3.01, "lower_mark_eV": -6.2, "upper_mark_eV": -0.6}}, "states_at_the_fermi_level_per_eV_per_atom": 0.44, "mean_states_per_eV_per_atom_in_ranges_from_the_fermi_level": {"−1.5 to 0 eV": 0.59, "−0.3 to 0 eV": 0.44, "0 to 0.3 eV": 0.42, "0 to 1.5 eV": 0.61}, "shares_at_the_fermi_level_percent": {"Zr 4d": 54, "Pt 5d": 15, "In 5p": 13, "In 5s": 1, "the rest": 17}, "states_at_the_fermi_level_per_eV_per_atom_of_its_element": {"Zr 4d": 0.59, "Pt 5d": 0.16, "In 5s": 0.026, "In 5p": 0.28}}, "ground_state": {"method": "r²SCAN", "program": "our DFT code", "energy_above_hull_meV_per_atom": 14, "magnetic_order": "none"}, "notes_on_the_results": {"notes": ["Within 1.5 eV of the Fermi level the density of states, per eV and atom and averaged over about 0.1 eV, is highest (0.97) at +1.15 eV. Within 1.5 eV of the Fermi level it is lowest (0.40) at +0.10 eV.", "The remaining notes are on the crystal's structure and ground state.", "The crystal lies 14 meV per atom above another structure of this formula, one from our own calculations in space group P4_2/mnm."]}, "run_times": {"this_property": ["Our DFT code, r²SCAN single point with density of states (10 atoms, 250 k-points, 1,539-point k-mesh for the density of states): 18 s on 16 vCPUs (AMD EPYC)."]}}